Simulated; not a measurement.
{"property": "adsorption energy", "adsorbate": "Ru(EtCp)2", "adsorbate_name": "bis(ethylcyclopentadienyl)ruthenium", "adsorbate_formula": "C14H18Ru", "surface": "bare Cu(111)", "series": ["Adsorption of compounds of Ru on bare Cu(111), changing the ligands", "Adsorption of the compounds M(EtCp)2 on bare Cu(111), changing the central atom M", "Adsorption of Ru(EtCp)2 on the close-packed faces of bare metals, changing the metal", "Adsorption of Ru(EtCp)2 on the metals, nitrides and oxides that meet in selective deposition, changing the surface"], "definition": "The energy of the slab with one adsorbate, less those of the relaxed clean slab and the free adsorbate, so that a negative one means binding. It has no zero-point, thermal or spin–orbit term.", "method": "Plane-wave PAW DFT, with a dipole correction and Gaussian smearing of 0.2 eV, extrapolated to none. r²SCAN+rVV10 relaxed the slabs at a cutoff of 570 eV with a shifted 2×2 mesh, and their energies are single points with a shifted 3×3 mesh. rev-vdW-DF2 and vdW-DF2 each relaxed the lowest structure and its references again, with no search of its own (so a looser form may be lower in it) and with the slab scaled to its own lattice, at 510 eV (570 for vdW-DF2). The free adsorbate is in a box, at Γ with 0.01 eV of smearing, relaxed from a conformer that the learned potential OrbMol chose. The DFT code's cutoffs are the middle of a smooth edge, and its single points have its search for lower electronic states. The slab's runs have no spin, and that with the adsorbate was tested for a magnetic state.", "slab": "The slab was cut from the bulk crystal, with 4 atomic layers. The lowest 2 are held at the bulk's places. Its pattern was then repeated in a wider cell. Its cell has 108 Cu, and one adsorbate on one side, which is 0.67 per nm².", "search": "The learned potential PET-MAD with D3 and another learned potential proposed poses from 240 starts and 52 further moves. DFT took a few steps in 14 trials, and went on to relax 4. The search was for the whole molecule, and didn't look for its reactions, whose products may lie much lower. A further search with PET-MAD, from 80 more starts, let the molecule's ligands slip on its metal, and DFT's trials include its best whole poses. Starts were put in contact, so a barrier may lie between the gas and a structure here.", "known_errors": "Against 16 measured energies of NH₃ and small organic molecules on Cu, Ag, Au and Pt, r²SCAN+rVV10 failed our check. It missed them by 0.22 eV on average (31% of their mean), always binding too strongly, and changes between like cases by 0.22 eV (42%). The other methods' errors in the energies were 11% in rev-vdW-DF2, 34% in vdW-DF2 and 55% in RPBE (4 cases). None of those adsorbates had Ru. Against the RPA on its own structures, on Cu, Ru, Mo and TiN, r²SCAN+rVV10 bound molecules more strongly by 0.42 eV on average (44%, in 38 cases), and atoms and radicals by 0.45 eV (12%, in 17). rev-vdW-DF2 did so by 21% and 13%. In 70 random cases, two searches that were at least as thorough as this one differed by over 0.05 eV in five (by up to 1.2 eV, or about 50%), and in a sixth only one of them found a minimum with the molecule whole. So a lower structure is missed in a few per cent or more. In 25 cases, 1.3 to 2 times the area moved the energy by 0.02 eV on average (1%), and 0.19 at most. On ten metallic faces two more held layers moved CO's and O's energies by 0.06 eV on average (2%), and by 0.13 at most.", "notes": ["Relaxed again without the slab, the molecule ended 0.01 eV below its first form in r²SCAN+rVV10, and the energies count from that lower one, which needn't be the lower in the other functionals."], "adsorption_energy_eV": {"r²SCAN+rVV10": -1.08, "rev-vdW-DF2": -0.81, "vdW-DF2": -0.63}, "agreement": "The 3 functionals agree on the sign. They span 0.45 eV, or 42% of r²SCAN+rVV10's value.", "log10_of_the_desorption_rate_per_s": {"about": "Only an estimate, which takes the binding energy for the barrier. Its prefactor of 1e16 per second is assumed, and could be off by two or three powers of ten. Each 0.1 eV of error in the energy is about another, and r²SCAN+rVV10 mostly binds too strongly, so the true rate is probably higher, and may lie outside the range. A reaction may come first.", "150 °C": {"r²SCAN+rVV10": 3, "range_over_the_functionals": [3, 8]}, "300 °C": {"r²SCAN+rVV10": 7, "range_over_the_functionals": [7, 10]}}, "in_r²SCAN+rVV10": {"geometry": {"about": "A bond here is a distance within 0.4 Å of the sum of two covalent radii, or 0.3 Å with H, and a partial one within about 0.7 Å.", "binding": "Its C is near enough to the surface's Cu for a long or partial bond.", "bonds_to_the_surface": {"adsorbate C (which had bonds to 2 C, 1 H and 1 Ru) to surface Cu": {"ang": [2.64], "bond_index_ICOBI": [0.04]}}, "height_of_its_lowest_C_over_the_outermost_Cu_ang": 2.64, "its_most_changed_bonds_free_and_adsorbed_ang": {"Ru–C": [[2.176, 2.188], [2.186, 2.18], [2.177, 2.172], [2.177, 2.173]], "C–H": [[1.097, 1.109], [1.091, 1.095], [1.079, 1.082], [1.091, 1.093]], "C–C": [[1.429, 1.44], [1.428, 1.437], [1.433, 1.438], [1.432, 1.436]]}, "largest_move_in_the_slab_but_for_H_ang": {"Cu": 0.04}, "shortest_distance_to_its_periodic_images_ang": 6.45}, "parts_of_the_energy_eV": {"straining_the_slab": 0.01, "straining_the_adsorbate": 0.03, "between_its_periodic_images_without_the_slab": -0.01, "joining_the_two_in_those_shapes": -1.11}, "rVV10's_term_within_the_whole_eV": -0.71, "bader_charges_e": {"net_on_the_adsorbate's_atoms": 0.02, "at_its_closest_bonds_before_and_after": {"adsorbate C (which had bonds to 2 C, 1 H and 1 Ru)": [-0.11, -0.17], "surface Cu": [-0.03, 0.05]}}, "dipole_of_the_free_adsorbate_debye": 0.41, "work_function_clean_and_covered_eV": [4.94, 4.05], "d_band_centre_of_the_clean_site_from_the_fermi_level_eV": {"Cu": -2.6}, "structure": {"about": "In Å, from the slab's nearest atom, with z along the outward normal.", "cell_ang": [[13.081, 0.0, 0.0], [-6.541, 11.329, 0.0], [0.0, 0.0, 30.0]], "adsorbate": ["Ru 1.67 2.79 4.64", "C 2.27 1.44 3.02", "C 0.84 1.57 3.03", "C -0.14 0.45 3.20", "C -1.55 0.90 3.55", "C 0.53 2.95 2.78", "C 1.77 3.67 2.65", "C 2.85 2.73 2.81", "H 2.81 0.52 3.17", "H -0.18 -0.13 2.25", "H 0.25 -0.25 3.94", "H -1.55 1.48 4.48", "H -2.21 0.04 3.68", "H -1.98 1.52 2.76", "H -0.45 3.39 2.74", "H 1.88 4.74 2.53", "H 3.90 2.96 2.77", "C 1.89 4.28 6.21", "C 0.58 3.70 6.30", "C -0.73 4.41 6.21", "C -0.73 5.63 5.29", "C 0.76 2.30 6.55", "C 2.16 2.02 6.61", "C 2.86 3.25 6.40", "H 2.10 5.32 6.02", "H -1.49 3.69 5.88", "H -1.03 4.72 7.22", "H -0.44 5.35 4.28", "H -0.04 6.39 5.64", "H -1.72 6.08 5.25", "H -0.03 1.58 6.67", "H 2.61 1.06 6.79", "H 3.93 3.38 6.38"], "nearest_atoms_of_the_slab": ["Cu 0.00 0.00 0.00", "Cu 2.19 3.80 0.05", "Cu -2.19 1.27 0.01", "Cu 4.38 2.53 0.00", "Cu -0.01 2.53 0.03", "Cu 2.19 6.32 0.00", "Cu 2.20 1.25 0.02", "Cu -0.01 5.07 -0.01", "Cu -2.18 -1.25 0.01", "Cu -2.19 3.79 0.01", "Cu 0.00 -2.51 0.01", "Cu 2.19 -1.26 0.01", "Cu 4.38 5.06 0.01", "Cu 4.38 0.00 0.01", "Cu -4.36 2.53 0.02"]}}, "as_the_other_functionals_relaxed_it": {"rev-vdW-DF2": {"lattice_longer_by_percent": 1.3, "binding": "No atom of it is within bonding distance of the surface, and it has no ordinary hydrogen bond.", "distance_from_its_C_to_Cu_ang": 2.81}, "vdW-DF2": {"lattice_longer_by_percent": 5.4, "binding": "No atom of it is within bonding distance of the surface, and it has no ordinary hydrogen bond.", "distance_from_its_H_to_Cu_ang": 2.6}}, "orbital_levels_from_the_vacuum_eV": {"about": "An empty level within 1.2 eV of the vacuum is left out.", "r²SCAN+rVV10": {"free_adsorbate": {"highest_filled": -4.72}}}, "runs_below": "They are those on the slab with its adsorbate, and any that ran out of memory. The references' had like inputs, and are left out with their warnings. The first steps were stopped after six on purpose, which the DFT code can call a failure.", "run_times": ["run in the DFT code that needed more memory, 13 runs: 65 to 841 s each on 8 vCPUs (AMD EPYC, Intel Xeon).", "relaxations with a learned potential, and not DFT, 2 runs (141 atoms): 1 to 38 s each on one shared H100.", "anneals by molecular dynamics, and relaxations with a learned potential, and not DFT (141 atoms): 52 s on one shared H100.", "search for poses with the learned potential PET-MAD-S 1.6.0 and D3, 2 runs (141 atoms): 2,556 to 2,620 s each on 16 vCPUs (AMD EPYC).", "r²SCAN+rVV10 first steps from several poses in the DFT code, 4 runs (141 atoms): 642 to 1,418 s each on 16 vCPUs (AMD EPYC).", "r²SCAN+rVV10 relaxation, 6 runs (141 atoms): 128 to 685 s each on 16 vCPUs (AMD EPYC, Intel Xeon).", "r²SCAN+rVV10 single point (141 atoms): 1,220 s on 32 vCPUs (AMD EPYC).", "rev-vdW-DF2 relaxation (141 atoms): 827 s on 8 vCPUs (AMD EPYC).", "rev-vdW-DF2 single point (141 atoms): 86 s on 32 vCPUs (AMD EPYC).", "vdW-DF2 relaxation (141 atoms): 508 s on 16 vCPUs (AMD EPYC).", "vdW-DF2 single point (141 atoms): 107 s on 32 vCPUs (AMD EPYC)."]}